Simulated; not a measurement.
{"formula": "K3Ag(SCN)4", "space_group": "P2_1/c", "property": "orbital make-up of the electronic states", "method": {"name": "r²SCAN, with Löwdin's projections of the states", "program": "our DFT code", "known_error": "In our tests on 61 crystals, our DFT code and VASP agreed within 0.05 eV on a centre and 1 point on a share nine times in ten, but another choice of orbitals often changes a share by 10 to 60% of itself, and typically moves a centre by 0.1 eV, or by 0.3 for an early metal's d and 0.7 for a metal's p."}, "notes": ["Our DFT code projects the states on free atoms' orbitals, made orthogonal by Löwdin's method, and our own script averages over energy, so counts and shares are approximate.", "A shell's centre is the mean energy of the middle 80% of its filled states, over all its element's atoms, and its marks are the means around their 10% and 90% points. Its count includes its share of the bonds, so a formally empty shell has one too.", "What a shell has below the lowest energy that is counted, as in the 2s bands of N, O and F, is left out, so its count can be short.", "Energies are from the valence-band top, and states are counted down to −12 eV, or −17 for K 3p. A shell may have gaps between its marks, so its centre is a mean and needn't be a level. Weight in a distant band can pull a mark far out, and the centre too.", "The shares of the highest filled and the lowest empty state are means over any states that are degenerate with them. Those within 0.3 eV can differ, since a flatter band nearby can outweigh that state.", "The remaining notes are on the crystal's structure and ground state.", "r²SCAN puts Cu's and Ag's filled d levels too high, so such a compound's gap is typically 0.6 to 1.1 eV too narrow, and can close."], "caution": "Some of these results are doubtful; see the notes after them.", "structure": {"cell": {"a": 14.398, "b": 12.788, "c": 7.824, "beta": 103.27}, "sites": [["K", "4e", 0.0199, 0.243, 0.0922], ["K", "4e", 0.1974, 0.0091, 0.8444], ["K", "4e", 0.4744, 0.7473, 0.9665], ["Ag", "4e", 0.277, 0.5136, 0.8666], ["C", "4e", 0.0404, 0.5285, 0.7596], ["C", "4e", 0.1889, 0.748, 0.6955], ["C", "4e", 0.2754, 0.226, 0.2091], ["C", "4e", 0.4426, 0.0314, 0.7334], ["N", "4e", 0.0122, 0.0868, 0.8303], ["N", "4e", 0.1266, 0.6973, 0.2149], ["N", "4e", 0.2195, 0.2072, 0.707], ["N", "4e", 0.493, 0.1032, 0.7766], ["S", "4e", 0.1122, 0.0543, 0.386], ["S", "4e", 0.2773, 0.6737, 0.667], ["S", "4e", 0.3537, 0.1315, 0.2119], ["S", "4e", 0.3726, 0.5706, 0.1761]], "relaxed_in": "r²SCAN", "starting_structure": "a measured one from the Crystallography Open Database"}, "values": {"filled_shells": {"K 3p": {"electrons_per_atom": 6.0, "centre_eV": -12.41, "lower_mark_eV": -12.5, "upper_mark_eV": -12.3}, "Ag 4d": {"electrons_per_atom": 9.9, "centre_eV": -2.27, "lower_mark_eV": -3.4, "upper_mark_eV": -0.4}, "C 2p": {"electrons_per_atom": 2.1, "centre_eV": -4.05, "lower_mark_eV": -5.0, "upper_mark_eV": -3.1}, "N 2p": {"electrons_per_atom": 3.7, "centre_eV": -3.2, "lower_mark_eV": -4.5, "upper_mark_eV": -0.5}, "S 3p": {"electrons_per_atom": 4.4, "centre_eV": -2.36, "lower_mark_eV": -6.4, "upper_mark_eV": -0.2}}, "shares_within_0.3_eV_of_the_valence_band_top_percent": {"S 3p": 57, "Ag 4d": 21, "N 2p": 19, "the rest": 2}, "shares_within_0.3_eV_of_the_conduction_band_bottom_percent": {"C 2p": 17, "N 2p": 16, "S 3p": 3, "the rest": 64}, "shares_of_the_highest_filled_state_percent": {"S 3p": 57, "Ag 4d": 20, "N 2p": 20, "the rest": 2}, "shares_of_the_lowest_empty_state_percent": {"N 2p": 5, "C 2p": 4, "S 3p": 3, "the rest": 88}}, "ground_state": {"method": "r²SCAN", "program": "our DFT code", "energy_above_hull_meV_per_atom": 108, "magnetic_order": "none"}, "notes_on_the_results": {"notes": ["The highest energy at which K 3p holds most of the states is −12.23 eV, and the next band begins 5.50 eV above that.", "The rest of the states lies in shells that aren't named, such as most elements' outer s, or in no orbital, as between the atoms. At the conduction-band bottom it is so large that the named shells are a poor description. Most metals' empty p shells aren't projected on, so their neighbours' counts and shares take in part of that weight."]}, "run_times": {"this_property": ["Our DFT code, r²SCAN single point with density of states (64 atoms, 36 k-points, 160-point k-mesh for the density of states): 4.8 min on 16 vCPUs (AMD EPYC)."]}}